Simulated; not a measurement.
{"formula": "LaHg2", "space_group": "P6/mmm", "property": "a calculation that gave no result", "of": {"calculation": "magnetocrystalline anisotropy", "settings": {"functional": "r2SCAN", "self-consistent": false}}, "method": {"name": "magnetocrystalline anisotropy, for the crystal as relaxed in r²SCAN", "program": "dft"}, "notes": ["The remaining notes are on the crystal's structure and ground state.", "A measured crystal that otherwise matches it is reported with a distortion to a lower symmetry, which the calculated one lacks."], "caution": "The crystal's structure or ground state is in some doubt; see the notes after the results.", "structure": {"cell": {"a": 5.016, "c": 3.654}, "sites": [["La", "1a", 0, 0, 0], ["Hg", "2d", "1/3", "2/3", 0.5]], "relaxed_in": "r²SCAN", "starting_structure": "a calculated one from the Materials Project"}, "ground_state": {"method": "r²SCAN", "program": "dft", "energy_above_hull_meV_per_atom": 0, "magnetic_order": "ferromagnetic"}, "notes_on_the_results": {"notes": ["The anisotropy is not settled, since the spins' response to spin–orbit coupling could not be solved.", "The remaining notes are on the crystal's structure and ground state.", "DFT often gives a metal weak moments that the real one lacks, so this one's may not be real."]}, "run_times": {"this_calculation": ["r²SCAN single point with force-theorem magnetic anisotropy, stopped by an error (3 atoms, 640 k-points, spin-polarised): 13 s on 16 vCPUs (AMD EPYC)."]}}